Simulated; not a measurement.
{"formula": "Au3SiBi", "space_group": "Pmn2_1", "property": "Mössbauer parameters", "of": {"nucleus": "197Au"}, "method": {"name": "r²SCAN", "program": "dft", "known_error": "Those of linear gold(I) were 11 to 38% too small, and those of square-planar gold(III) up to 1.9 mm/s off, most of all where the measured one is near zero."}, "notes": ["Spin–orbit coupling is left out, which can move the gradients at and beside Au and Bi. In our tests it moved some heavy elements' by next to nothing, and Bi's in Bi₂Se₃ by over half.", "Where the asymmetry is near 1, the signs and Vzz's axis say little.", "The line was fitted to shifts from −1.47 to +2.45 mm/s, so one outside that range may be further off."], "structure": {"cell": {"a": 5.771, "b": 6.083, "c": 6.193}, "sites": [["Au", "2a", 0, 0.0821, 0], ["Au", "4b", 0.245, 0.5378, 0.4032], ["Si", "2a", 0, 0.7097, 0.1162], ["Bi", "2a", 0, 0.118, 0.5081]], "relaxed_in": "r²SCAN", "starting_structure": "a calculated one from the Alexandria database"}, "values": {"sites": {"Au1": {"isomer_shift_mm_per_s": null, "quadrupole_splitting_mm_per_s": -3.05, "Vzz_1e21_V_per_m2": -28.7, "asymmetry": 0.07, "Vzz_axis": "towards a neighbouring Si"}, "Au2": {"isomer_shift_mm_per_s": null, "quadrupole_splitting_mm_per_s": 2.77, "Vzz_1e21_V_per_m2": 22.7, "asymmetry": 0.97}}}, "ground_state": {"method": "r²SCAN", "program": "dft", "energy_above_hull_meV_per_atom": 55, "magnetic_order": "none"}, "notes_on_the_results": {"notes": ["The parameters are for atoms at rest. Velocities are for the γ ray of 77.3 keV. The splitting has the sign of eQVzz, for the ground level's tabulated quadrupole moment Q of +547 mb (Stone, IAEA, INDC(NDS)-0833, 2021). A site's number counts its element's sites in the structure's order.", "At Au1 the isomer shift comes out as +3.74 mm/s.", "At Au2 the isomer shift comes out as +2.22 mm/s.", "At Au2 the asymmetry is so near 1 that the quadrupole splitting and Vzz have no sign.", "By Löwdin's projections in the DFT code, Au1's d orbitals hold 9.66 electrons, and dxy + dx²−y² − (dxz + dyz)/2 − dz² is +0.11, with z along the axis of Vzz; Au2's d orbitals hold 9.66 electrons, and dxy + dx²−y² − (dxz + dyz)/2 − dz² is −0.13, with z along the axis of Vzz. These counts move charge from anions to cations, so they compare only between sites with like neighbours, and to about 0.03 electron. A positive imbalance makes Vzz more positive, but uneven p orbitals, which aren't counted, often outweigh it.", "The isomer shift is against a source in Pt, from the density at the nucleus by a straight line that is fitted to the measured shifts of 12 sites. It misses those by nearly a fifth of their range, so the shift isn't given as a value."]}, "run_times": {"this_property": ["r²SCAN single point with electric field gradients (10 atoms, 1,800 k-points): 3.4 min on 4 vCPUs (Intel Xeon).", "r²SCAN single point with electric field gradients on a coarser k-mesh as a check (10 atoms, 896 k-points): 2.5 min on 4 vCPUs (Intel Xeon).", "r²SCAN single point (10 atoms, 420 k-points): 43 s on 4 vCPUs (AMD EPYC).", "Together these used 27 vCPU-minutes."]}}